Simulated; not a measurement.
{"formula": "Bi2TeO6", "space_group": "Cmce", "property": "core-level binding energy in X-ray photoemission", "of": {"line": "O 1s"}, "method": {"name": "HSE06 without the valence electrons' spin–orbit coupling, with a core electron taken out of one atom in a supercell of 72 atoms, and the valence electrons relaxed (ΔSCF)", "program": "dft", "known_error": "In our tests without moments, this calculation in HSE06 missed 25 measured lines of B to Ti by 0.45 eV on average, mostly on the low side."}, "notes": ["The hole leaves the supercell charged. The DFT code adds 0.39 eV for its periodic images, with the electrons' permittivity of 5.2 to 5.7 that it gives in r²SCAN.", "Counted from the valence band's top, an energy tells as much of that top as of the atom's charge, and a spectrum that is counted from the Fermi level would lie higher.", "The sites of O are numbered as the structure lists them, and a value without a site is the mean over its atoms.", "The energies are the calculation's own, with no measured line to set their scale. In the supercell, the DFT code's search for a lower state of the electrons was off. Satellites, vibrations and surfaces are left out.", "The remaining notes are on the crystal's structure and ground state.", "A real form can lie above another if it is made at high pressure or temperature. DFT can also misrank two forms, as r²SCAN puts rutile above anatase, and hcp Co above bcc."], "structure": {"cell": {"a": 5.387, "b": 16.665, "c": 5.386}, "sites": [["Bi", "8f", 0, 0.1729, 0.4869], ["Te", "4a", 0, 0, 0], ["O", "8e", 0.25, 0.2483, 0.25], ["O", "8e", 0.25, 0.4721, 0.25], ["O", "8f", 0, 0.1094, 0.0778]], "relaxed_in": "r²SCAN", "starting_structure": "a calculated one from the Materials Project"}, "values": {"binding_energy_from_the_valence_band_top_eV": 527.06, "binding_energy_from_the_valence_band_top_by_site_eV": {"O1": 526.67, "O2": 527.53, "O3": 526.97}, "counted_from": "the valence band's top"}, "ground_state": {"method": "r²SCAN", "program": "dft", "energy_above_hull_meV_per_atom": 8, "magnetic_order": "none"}, "notes_on_the_results": {"notes": ["The same calculation in plain r²SCAN gives a mean of 528.31 eV. Part of that difference is the core's own, and alike in all of the element's crystals.", "The remaining notes are on the crystal's structure and ground state.", "The crystal lies 8 meV per atom above another structure of this formula, one from our own calculations in space group P2_1/c.", "Without spin–orbit coupling, a wide gap in r²SCAN of an oxide of Bi is typically within about 10% of the measured edge of absorption."]}, "run_times": {"this_property": ["HSE06 single point (18 atoms, 24 k-points): 36 s on 16 vCPUs (AMD EPYC).", "r²SCAN DFPT permittivity and Born charges with their ground state (18 atoms, 72 k-points, 144-point k-mesh for the field's response in a reduced basis): 94 s on 16 vCPUs (AMD EPYC).", "pydefect, image-charge correction: 2 s on 4 vCPUs (AMD EPYC).", "HSE06 ΔSCF core-level binding energy from a ground state and a spin-polarised core-hole run, 3 runs (72 atoms, 6 k-points): 11 to 13 min each on 32 vCPUs (AMD EPYC), summing to 36 min.", "r²SCAN single point (18 atoms, 24 k-points): 11 s on 4 vCPUs (AMD EPYC).", "r²SCAN ΔSCF core-level binding energy from a ground state and a spin-polarised core-hole run, 3 runs (72 atoms, 6 k-points): 51 to 76 s each on 16 vCPUs (AMD EPYC), summing to 3.1 min.", "Together these used 21 vCPU-hours."]}}